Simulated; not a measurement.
{"formula": "Ca2PdPt4Sn3", "space_group": "P-4m2", "property": "Bader charges", "method": {"name": "r²SCAN, with Bader's analysis of the density", "program": "our DFT code", "known_error": "In our tests on over 100 crystals, our DFT code's and VASP's mean charges of an element differed by 0.01 e in the median, and by about 0.3 e at most, in perchlorates, where our DFT code's match a calculation with all the electrons."}, "notes": ["Sites are numbered by element in the order of the structure's list, and are given only where an element's atoms differ by 0.05 e or more.", "A Bader charge is not an oxidation state: in a salt it's usually smaller, and in an alloy it also counts how the atoms share the space.", "Our own script averages the atoms' charges, and gives any maximum of the density on a bond between two like atoms of a non-metal or metalloid to those atoms.", "Electrons between the atoms, as in an electride, count as an atom's unless the density has a maximum there.", "The values leave out spin–orbit coupling."], "structure": {"cell": {"a": 4.114, "c": 12.309}, "sites": [["Ca", "2g", 0, 0.5, 0.2241], ["Pd", "1a", 0, 0, 0], ["Pt", "1c", 0.5, 0.5, 0.5], ["Pt", "1d", 0, 0, 0.5], ["Pt", "2g", 0, 0.5, 0.8478], ["Sn", "1b", 0.5, 0.5, 0], ["Sn", "2g", 0, 0.5, 0.6378]], "relaxed_in": "r²SCAN", "starting_structure": "a calculated one from the Alexandria database"}, "values": {"mean_charges_e": {"Ca": 1.44, "Pd": -0.4, "Pt": -1.04, "Sn": 0.56}, "charges_of_unlike_sites_e": {"Pt1": -0.79, "Pt2": -0.79, "Pt3": -1.28}, "mean_basin_volumes_Å3": {"Ca": 13.8, "Pd": 19.5, "Pt": 24.8, "Sn": 20.7}}, "ground_state": {"method": "r²SCAN", "program": "our DFT code", "energy_above_hull_meV_per_atom": 74, "magnetic_order": "none"}, "run_times": {"this_property": ["Our DFT code, r²SCAN single point with Bader charges (10 atoms, 432 k-points): 37 s on 4 vCPUs (AMD EPYC)."]}}